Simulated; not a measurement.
{"formula": "C2H8Li2N8O8", "space_group": "C2/c", "property": "lattice thermal conductivity", "of": {"temperature_K": 300}, "method": {"name": "the phonons' Boltzmann equation with three-phonon, four-phonon and isotope scattering, and wave-like tunnelling between branches, on forces from r²SCAN+rVV10", "program": "The DFT code, phono3py 4.13 and FourPhonon 1.3, with our own scripts for the force constants", "known_error": "In our tests near 300 K, some in PBEsol, crystals that were too anharmonic for this method or had imaginary modes came out at 0.3 to 4 times the measured value."}, "notes": ["An element's sites are numbered in the order in which the structure lists them.", "Wavevectors q are in the reciprocal axes of the conventional cell.", "The remaining notes are on the crystal's structure and ground state.", "The gap in r²SCAN+rVV10 is typically 20 to 30% too narrow, by our tests."], "caution": "Some of these results are doubtful; see the notes after them.", "structure": {"cell": {"a": 6.087, "b": 14.626, "c": 11.229, "beta": 101.27}, "sites": [["Li", "8f", 0.0833, 0.0284, 0.1339], ["C", "8f", 0.16, 0.2395, 0.188], ["O", "8f", 0.0934, 0.0892, 0.5404], ["O", "8f", 0.1047, 0.2999, 0.5497], ["O", "8f", 0.1148, 0.4017, 0.8943], ["O", "8f", 0.2241, 0.0097, 0.8147], ["N", "8f", 0.0615, 0.3196, 0.9048], ["N", "8f", 0.0764, 0.1597, 0.216], ["N", "8f", 0.0807, 0.321, 0.2208], ["N", "8f", 0.1672, 0.2483, 0.8711], ["H", "8f", 0.0079, 0.1372, 0.5708], ["H", "8f", 0.1463, 0.4722, 0.6515], ["H", "8f", 0.2186, 0.1215, 0.5169], ["H", "8f", 0.2141, 0.4285, 0.1883]], "relaxed_in": "r²SCAN+rVV10", "starting_structure": "a measured one from the Crystallography Open Database"}, "values": {"conductivity_W_per_m_K": null}, "ground_state": {"method": "r²SCAN+rVV10", "program": "dft", "energy_above_hull_meV_per_atom": 416, "magnetic_order": "none"}, "notes_on_the_results": {"notes": ["The conductivity isn't settled, since the calculation gives its phonons a mean width of 18.9% of their frequencies, counting none as over 100%, which is too wide for the method, whose limit is 8%. That width may be the method's error, since the crystal has stiff bonds, with phonons up to 3604 cm⁻¹, and where such bonds swing, as in a molecular ion, this method can overstate four-phonon scattering. Without four-phonon scattering, whose calculated rates are unsure once they are so high, the mean width would be 5.8%. The fitted force constants give no imaginary phonon.", "Much of the heat would pass by tunnelling between modes, which this method overestimates in a crystal of weakly bound layers, chains or molecules. The solution itself came to 1.32 W/(m K), as a mean over directions. That and the figures below may be far off, and count as no values. In our tests, crystals that were too anharmonic mostly came out at 0.4 to 0.9 times their measured conductivities, but CuI at 4 times. The force constants were fitted to the forces in 70 randomly displaced supercells, with Born charges found by perturbation theory with r²SCAN.", "By direction, the solution came to 1.71 W/(m K) along a, 1.24 along b and 1.22 along c, and its principal values are 0.78, 1.24 and 1.95. The lowest lies 27° from the normal to a and b. The lowest isn't settled, since much of it is tunnelling between modes, which this method overestimates across weakly bound layers or chains. The middle principal value, 1.24, may be too high, since 75% of it is tunnelling between modes, which this method overestimates across weakly bound chains or molecules.", "The heat capacity is 2.41 MJ/(m³ K). In displacements as large as classical thermal motion's, the cubic forces are 14% of the harmonic ones. The strongest bonds set that figure, which says little of a loosely held atom. Over all the modes, most of which carry little heat, the phonons' widths are on average 18.9% of their frequencies, and would be 5.8% without four-phonon scattering. Four-phonon collisions make 38% of the scattering of those that carry the heat.", "Half of the heat is carried by phonons below 45 cm⁻¹, and nine tenths below 155, in a spectrum that reaches 3604 and whose widest gap runs from 1693 to 3369. Half is carried by free paths of over 7.1 nm, in modes that hold 0.34% of the heat capacity. Half is carried by phonons that are faster than 3.0 km/s, and half by those that live longer than 2.0 ps. These medians follow whichever modes still carry the heat, so more scattering can raise them.", "By frequency, in steps of 25 cm⁻¹ from zero, the shares of the heat are 9, 46, 25, 6, 2, 2, 2, 1, 2 and 2%, with 4% above 250. By branch, counted from the lowest at each wavevector, the first 6 carry 26, 30, 15, 6, 2 and 1%, and the other 162 together 19%.", "These are the 8 modes with the largest shares of the heat on this mesh of 90 wavevectors, each with its number of equivalent wavevectors, its frequency, speed and lifetime, and their joint share: branch 3 at q = (0, 1/3, 0), ×2, 51 cm⁻¹, 6.3 km/s, 3.3 ps, 8.2%; branch 1 at q = (0, 1/3, 1/3), ×4, 39 cm⁻¹, 3.5 km/s, 3.5 ps, 6.7%; branch 2 at q = (0, 0, 1/3), ×2, 34 cm⁻¹, 3.6 km/s, 4.6 ps, 5.9%; branch 2 at q = (0, 1/3, 1/3), ×4, 41 cm⁻¹, 3.4 km/s, 3.3 ps, 5.9%; branch 1 at q = (0, 0, 1/3), ×2, 20 cm⁻¹, 2.5 km/s, 7.6 ps, 4.7%; branch 2 at q = (1/5, 0, 0), ×2, 35 cm⁻¹, 3.7 km/s, 3.0 ps, 4.3%; branch 2 at q = (0, 1/3, 0), ×2, 24 cm⁻¹, 3.0 km/s, 6.5 ps, 3.7%; branch 1 at q = (1/5, 1/3, 0), ×4, 36 cm⁻¹, 3.3 km/s, 2.1 ps, 3.6%. The modes nearest Γ also stand for the longer waves that the mesh misses, so their shares, and those of the lowest frequencies, depend on the mesh. The four-phonon rates are sampled at random, so the lifetime and share of a mode that is scattered mostly that way can be far off.", "It would be 36% higher without four-phonon scattering, the same with one isotope of each element, and the same by relaxation times. Tunnelling between modes gives 70% of it, or 0.93 W/(m K), which is left out of the shares of the heat above. Our own correction for the longest sound waves, which phono3py's mesh samples poorly, gives 6% of the conductivity. In grains of 100 nm, whose walls scatter every phonon, it is 1.29 W/(m K), or 98% as much. That includes 0.93 W/(m K) of tunnelling, which was calculated again with the walls' scattering added to the modes' widths. Of the heat in those grains, tunnelling aside, half is carried below 46 cm⁻¹ and nine tenths below 168, and the lowest three branches carry 68%. Tunnelling isn't calculated again for the mean values without four-phonon scattering and with one isotope of each element, but is held at 0.93 W/(m K).", "By the fitted force constants, the lowest optical mode at Γ is 61 cm⁻¹, moving the atoms mostly along b, with 61% of its kinetic energy on O (27% on O2 and 16% on O1) and 31% on N (14% on N1); and the lowest mode of the waves that double the cell, at q = (0, 0, 1/2), is 31 cm⁻¹, moving the atoms mostly along b, with 45% of its kinetic energy on O (13% on O2 and 11% on O3) and 40% on N (11% on N3 and 10% on N4). Under 40 cm⁻¹ the fit can be off by tens of cm⁻¹, and can hide a weak instability. A mode can be low because its atoms are heavy, so these shares needn't show which atom is held most loosely.", "At 300 K its phonons are strongly damped. Heat then also shifts their frequencies, which is left out, and can change the value by a third or more. The widths and the four-phonon share may be too high, and the conductivity too low, since the crystal has stiff bonds, with phonons up to 3604 cm⁻¹, and where such bonds swing, as in a molecular ion, this method can overstate four-phonon scattering. Hydrogen's zero-point motion is large, and its effect on the force constants is left out. In our test, r²SCAN gave LiH 1.5 times its measured conductivity, and NaH 3 times a pressed pellet's.", "In its harmonic spectrum, by frozen waves, a mode at Γ or on the zone's boundary is too soft, beside the calculation's noise, to be sure of its frequency or that it's real."]}, "run_times": {"this_property": ["Drawing of randomly displaced supercells: 15 s on 4 vCPUs (Intel Xeon).", "r²SCAN+rVV10 single point, 74 runs: from 11 s (280 atoms, 2 k-points) to 2.0 min (280 atoms, 2×2×2 k-mesh) on 16 vCPUs, summing to 48 min.", "r²SCAN DFPT permittivity and Born charges with their ground state (56 atoms, 30 k-points, further k-points of its own for the field's response): 2.0 min on 16 vCPUs (Intel Xeon).", "phono3py and FourPhonon, phonon Boltzmann transport with three-phonon scattering and randomly sampled four-phonon processes, after a fit of force constants to given forces (56 atoms, 90 three-phonon q-points): 24 min on 32 vCPUs (AMD EPYC).", "Together these used 26 vCPU-hours."]}}